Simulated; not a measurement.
{"what": "Modifying a surface, as before an etch: OH replaced by Cl, on Si₀.₅Ge₀.₅(100), with OH on each dimer's Si and H on its Ge, on alternate sides of the row", "coverage": "4 exchanges in the cell, which is 3.3 per nm², or 1/2 for each (1×1) cell of the unreconstructed face", "series": "The coverage changes, through 1, 2, 3 and 4 in the cell.", "method": "Plane-wave PAW DFT in our DFT code, with a smooth cutoff centred on 570 eV, a Γ-centred 3×3 mesh, a dipole correction, and Gaussian smearing of 0.02 eV, extrapolated to zero. Slabs and gases were relaxed in r²SCAN+rVV10. RPBE, rev-vdW-DF2 and HSE06 are single points on the r²SCAN+rVV10 structures and lattice, and of those only rev-vdW-DF2 has dispersion. The cell keeps the untreated lattice, so a modified layer can be strained. Energies have no zero-point, thermal or spin–orbit terms, and none is a barrier. Each slab's energy had a search for lower electronic states, spin-polarised ones included (a lighter one in HSE06). Each gas is the lowest of a few shapes, in each functional's own lowest spin, which needn't be the measured ground state.", "starting_surface": "Ge₂₈H₂₄O₄Si₂₈, over 122.5 Å². The slab was cut from the bulk crystal, with 7 atomic layers and an H-capped back. The lowest 2 layers and their H are held. The best arrangements from annealing with the learned potential PET-MAD-S were at most 0.01 eV lower in DFT. The alloy is one random arrangement, with each layer half Ge and every dimer Si–Ge, whereas Ge gathers at a real face.", "search": "Basin hopping with short anneals, on the learned potentials PET-MAD-XS and PET-MAD-S (1.6), which have no spin, tried 5,313 structures, with the added atoms on the surface, in its bonds and beneath it. The lowest structures from other starting surfaces and with other added elements were also tried here, first on a learned potential. The surface's own atoms could move, but none was added or lost beyond the exchange, which fixes only the net composition. A structure didn't count if a molecule had come off (but for a hydride that hydrogen bonds hold), if two like added atoms had bonded, if one lay among the held atoms, or if it stood over 6 Å above the starting top. Nor did a plain overlayer beneath which Si and Ge had changed places, though in r²SCAN+rVV10 two such exchanges together lowered the bare face's mean reaction energies with H, F, Cl and Br by 1 to 14% (0.06 to 0.77 eV a cell). Nor did one in which another OH had come apart, though that can be downhill by itself. DFT calculated 16 of them and relaxed 6, with PET-MAD-S choosing the optimiser's steps. The lowest in this cell needn't be the real surface's form, nor one that it can reach.", "known_errors": "This kind's check against measurements passed for structures, and missed for energies and levels. In r²SCAN+rVV10, 25 bond lengths of adatoms on metals, Si and Ge were off by a mean 1.3% (0.03 Å), and the commonest site was right in all 30 layers, though for I on Ni(100) the lowest structure was a rebuilt one, and not the measured overlayer. It overbound H, O, Cl and I on metals by a mean 12% of the bond to the free atom (0.41 eV in 14 cases, against a mark of 8%), and by 28% in the four with a halogen. On those 14, rev-vdW-DF2 erred by 12% and RPBE by 5%. They take the lowest calculated coverage, which can be below the measured one. In r²SCAN+rVV10, eight changes of a work function, ionisation energy or electron affinity were off by a mean 38% (0.51 eV, against a mark of 25%), and 11 of 12 measured signs were right. The largest error was 87% (2.6 eV), for O on diamond, where the search found a rebuilt layer that the real surface needn't have. No binding energy was checked on a semiconductor. Against nine measured enthalpies of reactions among main-group gases, the bare electronic energies were off by a mean 2% (0.16 eV) in r²SCAN+rVV10, 8% in RPBE, 5% in rev-vdW-DF2 and 2% in HSE06. Against four of tungsten's fluorides, which also lack spin–orbit coupling, r²SCAN+rVV10 overbound by a mean 7% (0.9 eV). Removal energies haven't been checked against measurements, and aren't etch rates. They can jump by several eV between coverages, with how well the hole heals. Of about 1,600 whose remaining atoms another calculation also reached, a fifth were over 10% lower with the rest in its lowest known form. RPBE's removal energies can be far below the others'. In one test each on Si, TiN and HfO₂, relaxing the slabs in RPBE at its own volume raised them by 1, 5 and 19% (up to 0.65 eV), which closed under a fifth of that difference. A second search, twice as hard and from another seed, ended over 0.05 eV a cell above or below the first in 3 of 78 plain overlayers, and in 33 of 76 rebuilt layers. Those 33 differed by a median 3% of the mean reaction energy (0.04 eV), and four by over 10%. On the same structures and one k-point, VASP differed from our DFT code by a mean 0.7% in both 173 reaction energies (0.01 eV) and 100 removal energies (0.03 eV).", "lowest_structure_in_r²SCAN+rVV10": "The added atoms lie on the surface, and break none of its back bonds.", "reaction_energies_eV (negative is downhill)": [{"reaction": "OH(surface) + HCl(g) → Cl(surface) + H₂O(g)", "mean_from_the_starting_surface": {"r²SCAN+rVV10": -0.22, "RPBE": -0.24, "rev-vdW-DF2": -0.24, "HSE06": -0.23}, "methods_on_its_sign": "they agree", "mean_from_3_to_4_in_the_cell": {"r²SCAN+rVV10": -0.21, "RPBE": -0.22, "rev-vdW-DF2": -0.23, "HSE06": -0.21}}, {"reaction": "OH(surface) + 1/2 Cl₂(g) → Cl(surface) + 1/2 O₂(g) + 1/2 H₂(g)", "mean_from_the_starting_surface": {"r²SCAN+rVV10": 1.3, "RPBE": 1.22, "rev-vdW-DF2": 1.32, "HSE06": 1.41}, "methods_on_its_sign": "they agree"}], "taking_off_an_atom": {"about": "The energy to take one atom of the surface into the gas, alone or with ligands from within 5 Å. PET-MAD-S ranked up to 12 unlike atoms that have enough within that reach, mostly with only their own and the nearest others, and DFT relaxed what the easiest of those left behind. That had no further search, so each value is an upper bound on its reaction's energy in this cell. A lone atom was taken from a modified site. Bonds and moves are net changes, since a like atom can drop into the hole. Only these products were tried.", "from_this_surface": [{"leaves_as": "SiCl(g)", "its_unpaired_electrons_in_r²SCAN+rVV10": 1, "energy_eV": {"r²SCAN+rVV10": 5.77, "RPBE": 4.53, "rev-vdW-DF2": 5.14, "HSE06": 5.53}, "methods_on_the_sign": "they agree", "bonds_cut": {"Ge–Si": 3}, "its_ligands": "It had 1 of its 1 ligand already. For this product no atom was tried with its neighbours' ligands, which could cost less.", "atoms_tried": 4, "largest_move_of_the_rest_Å": 1.03}, {"leaves_as": "GeCl₄(g)", "its_unpaired_electrons_in_r²SCAN+rVV10": 0, "energy_eV": {"r²SCAN+rVV10": 8.18, "RPBE": 6.75, "rev-vdW-DF2": 7.63, "HSE06": 7.74}, "methods_on_the_sign": "they agree", "bonds_cut": {"Ge–Ge": 2, "Ge–Si": 1, "Ge–H": 1, "Si–Cl": 4}, "net_bonds_gained_by_the_rest": {"Ge–H": 1}, "its_ligands": "It had none of its 4 ligands, and took 4 from other atoms.", "atoms_tried": 3, "largest_move_of_the_rest_Å": 2.02}], "from_the_starting_surface": [{"leaves_as": "Si(g)", "its_unpaired_electrons_in_r²SCAN+rVV10": 2, "energy_eV": {"r²SCAN+rVV10": 6.33, "RPBE": 5.66, "rev-vdW-DF2": 5.86, "HSE06": 6.26}, "methods_on_the_sign": "they agree", "bonds_cut": {"Si–Si": 2, "Ge–Si": 1, "Si–O": 1}, "net_bonds_gained_by_the_rest": {"Si–O": 2}, "atoms_tried": 6, "largest_move_of_the_rest_Å": 2.49}, {"leaves_as": "GeH(g)", "its_unpaired_electrons_in_r²SCAN+rVV10": 1, "energy_eV": {"r²SCAN+rVV10": 5.8, "RPBE": 4.65, "rev-vdW-DF2": 5.09, "HSE06": 5.7}, "methods_on_the_sign": "they agree", "bonds_cut": {"Ge–Ge": 2, "Ge–Si": 1}, "its_ligands": "It had 1 of its 1 ligand already. For this product no atom was tried with its neighbours' ligands, which could cost less.", "atoms_tried": 4, "largest_move_of_the_rest_Å": 1.98, "doubts": ["Some of these results are doubtful; see the notes after them."], "notes_on_the_results": {"doubts": ["It has little or no gap in r²SCAN+rVV10, and the mesh was chosen for a slab with one.", "In HSE06 the program warned of: unconfirmed state."]}}]}, "the_modified_layer": {"about": "All in r²SCAN+rVV10, as means over each group. For the surface's own atoms, two numbers are the values before and after the modification. Bonds are judged by distance. A back bond joins two of the starting surface's atoms, other than H and terminal groups, and counts as broken once it's 25% longer or another atom has gone into it. ICOHP (more negative for a stronger covalent bond, and not a bond energy) and the bond order ICOBI come from our DFT code's own, still provisional projection, and compare only between bonds of the same elements. Bader's charges are left out where their basins are in doubt. Löwdin's depend on the projection, and show only trends.", "added_atoms": [{"atoms": "4 Cl, bonded to 1 Si", "height_over_those_Å": 1.92, "Bader_charge_e": -0.78, "Löwdin_charge_e": -0.23, "Cl–Si": {"length_Å": 2.075, "ICOHP_eV": -7.04, "ICOBI": 0.89}}], "lowest_and_highest_added_atom_over_the_starting_top_Å": [-0.25, -0.17], "mean_distance_to_the_nearest_like_added_atom_Å": {"Cl": 5.3}, "the_surface's_atoms": [{"atoms": "4 Si, bonded to 1 Cl of the added atoms", "rise_Å": -0.02, "Bader_charge_e": [1.08, 0.85], "change_of_Löwdin_charge_e": -0.25, "back_bonds_an_atom": {"before": 3.0, "kept": 3.0}, "kept_back_bonds": {"to": "Ge, Si", "length_Å": [2.403, 2.4], "ICOHP_eV": [-5.37, -5.29], "ICOBI": [0.872, 0.885]}}], "broken_back_bonds_in_the_cell": 0}, "levels_eV": {"about": "The edges are the highest filled and lowest empty levels on the mesh, from the vacuum over the top face. The whole slab's are often states of its untreated back, so the upper half's take only levels with a third or more of their weight above about the starting slab's middle, and can jump by 1 eV or more as a level crosses that share. They are a thin slab's, which may be surface states, and aren't the bulk's ionisation energy or electron affinity.", "edges": {"r²SCAN+rVV10": {"before": {"whole_slab": [-4.7, -3.37], "upper_half": [-4.7, -3.37]}, "after": {"whole_slab": [-5.68, -4.28], "upper_half": [-5.68, -4.28]}}, "HSE06": {"before": {"whole_slab": [-4.96, -3.23], "upper_half": [-4.96, -3.23]}, "after": {"whole_slab": [-5.93, -4.15], "upper_half": [-5.93, -4.15]}}}, "rise_of_the_vacuum_level_over_the_held_atoms'_potential": {"r²SCAN+rVV10": 0.97, "RPBE": 0.95, "rev-vdW-DF2": 0.93, "HSE06": 0.98}}, "other_structures": {"others_that_r²SCAN+rVV10_relaxed_to_within_0.01_to_0.2_eV_a_cell": 0, "some_with_other_sites_or_bonds (which needn't be the next lowest)": [{"r²SCAN+rVV10_energy_above_this_one_eV_a_cell": 0.38, "added_atoms": "2 Cl bonded to 1 Ge; 2 Cl bonded to 1 Si. Broken bonds of the surface's own: 0."}, {"r²SCAN+rVV10_energy_above_this_one_eV_a_cell": 0.82, "added_atoms": "4 Cl bonded to 1 Si. Broken bonds of the surface's own: 1."}]}, "structure": {"about": "Relaxed in r²SCAN+rVV10, in Cartesian Å, and without its 56 deepest atoms.", "cell": [[11.067, 0.0, 0.0], [0.0, 11.067, 0.0], [0.0, 0.0, 31.0]], "added": ["Cl 11.02 5.48 13.05", "Cl 5.56 5.68 13.02", "Cl 5.51 10.92 13.01", "Cl 11.05 0.13 12.97"], "others": ["H 8.17 3.00 12.63", "H 2.84 2.51 12.60", "H 2.65 8.55 12.59", "H 8.39 8.14 12.57", "Ge 7.78 3.32 11.18", "Ge 3.25 2.18 11.17", "Ge 2.27 8.88 11.14", "Ge 8.79 7.79 11.14", "Si 10.52 6.05 11.12", "Si 6.06 5.07 11.10", "Si 4.99 0.46 11.09", "Si 0.51 10.59 11.05", "Ge 4.21 4.07 9.95", "Ge 6.84 1.44 9.94", "Ge 1.30 6.99 9.93", "Si 9.77 9.60 9.91", "Ge 9.63 4.23 9.86", "Si 6.99 6.85 9.85", "Si 4.08 9.76 9.84", "Si 1.46 1.30 9.82"]}, "run_times": ["r²SCAN+rVV10 relaxation of the starting surface in our DFT code, with other functionals' single points (84 atoms): 1,372 s on 16 vCPUs (AMD EPYC 9755).", "r²SCAN+rVV10 relaxations of a gas in our DFT code, with other functionals' single points, 9 runs (1 to 5 atoms): 29 to 800 s each on 8 vCPUs (AMD EPYC).", "r²SCAN+rVV10 relaxations with the treatment undone, in our DFT code (84 atoms): 403 s on 16 vCPUs (AMD EPYC).", "r²SCAN+rVV10 relaxations of the surfaces that products leave behind, in our DFT code, with other functionals' single points (82 atoms): 19,327 s on 32 vCPUs (Intel Xeon).", "HSE06 single points in our DFT code, from r²SCAN+rVV10's states, 2 runs (80 to 82 atoms): 98 to 141 s each on one H100.", "basin hopping on the learned potentials PET-MAD-XS and PET-MAD-S (1.6), 2 runs (80 atoms): 816 to 1,209 s each on 16 vCPUs (AMD EPYC).", "r²SCAN+rVV10 relaxations of a coverage's candidates in our DFT code, with other functionals' single points (80 atoms): 3,466 s on 16 vCPUs (Intel Xeon).", "relaxations with a learned potential, and not DFT (80 atoms): 1 s on one shared H100.", "r²SCAN+rVV10 relaxations of the surfaces that products leave behind, in our DFT code, with other functionals' single points (75 atoms): 7,871 s on 16 vCPUs (Intel Xeon)."]}